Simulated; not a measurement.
{"material": "amorphous Si₁₇Sb₁₄Te₆₉", "family": "chalcogenide glasses", "design": {"Ge": 0, "As": 0, "Sb": 14, "Si": 17, "Ga": 0, "chalcogens": {"Te": 100}}, "nominal_atomic_percent": {"Si": 17, "Sb": 14, "Te": 69.0}, "method": "One small cell of this glass, which a learned potential quenched from the melt. r²SCAN-D3 in the DFT code relaxed the atoms without spin, in a cell whose volume the potential had set, and HSE06 was run on the result. A gap lies between a cell's highest filled and lowest empty levels at Γ. The gap without tail states leaves about four orbitals per hundred atoms out of each band. The formation energy is from the elements' crystals, with no correction. The quench is many orders of magnitude faster than any real melt's, and the glass has no hydrogen or pores, so a deposited film may be denser or lighter. This composition may crystallise or unmix when it is really melted. In tests r²SCAN-D3 lowered the potential's resting cells by 20 to 75 meV/atom, so the potential's structures are approximate. No glass with Sb and without Ge was compared with measurements. In such selenides this potential has given Sb four Se at 2.72 Å, where measured Ge–Ga–Sb–Se glasses have three at 2.58 Å, so this network may be its artefact.", "check_against_measurements": "None of these values has been checked against measurements.", "atoms_in_the_cell": {"Sb": 12, "Si": 14, "Te": 57}, "shows_crystalline_order": false, "formation_energy_ev_per_atom": 0.032, "r2scan_gap_ev": 0.202, "r2scan_gap_without_tail_states_ev": 1.142, "hse06_gap_ev": 0.354, "hse06_gap_without_tail_states_ev": 1.489, "relaxation": {"converged": true, "steps": 20, "energy_change_ev": -2.557, "largest_force_left_ev_per_angstrom": 0.041}, "structure_from_the_learned_potential": {"cubic_cell_side_angstrom": 14.43, "positions_angstrom": {"Sb": [[3.99, 4.861, 5.48], [1.38, 11.813, 10.517], [10.13, 14.145, 8.503], [13.753, 12.587, 4.451], [10.865, 11.943, 14.425], [0.859, 6.159, 11.438], [4.348, 1.474, 3.297], [14.229, 1.703, 1.51], [0.974, 2.116, 5.656], [11.037, 4.819, 10.268], [11.295, 3.121, 7.154], [8.68, 2.232, 12.396]], "Si": [[8.132, 8.846, 0.27], [7.103, 1.249, 10.516], [11.288, 6.605, 6.775], [6.664, 13.401, 10.372], [1.559, 9.226, 2.839], [13.372, 2.646, 12.149], [7.951, 12.264, 1.936], [12.935, 4.299, 13.718], [6.253, 5.947, 0.962], [1.873, 12.933, 3.813], [3.853, 7.338, 9.559], [12.82, 8.386, 3.504], [9.195, 7.381, 1.87], [4.494, 10.902, 8.257]], "Te": [[11.985, 11.156, 8.593], [11.395, 7.453, 9.14], [5.679, 9.668, 6.377], [13.414, 10.37, 10.851], [2.845, 8.32, 0.873], [5.088, 12.602, 12.163], [1.509, 7.33, 8.73], [9.757, 12.65, 6.079], [12.609, 13.951, 2.225], [9.734, 9.73, 12.99], [0.793, 4.994, 14.334], [1.279, 11.868, 13.602], [0.324, 3.578, 10.263], [7.692, 7.522, 9.416], [8.05, 1.67, 8.219], [8.529, 4.958, 1.386], [2.324, 3.615, 3.368], [13.545, 9.898, 6.678], [0.337, 14.395, 9.916], [6.552, 13.319, 3.748], [0.191, 0.786, 13.281], [11.061, 8.795, 5.333], [6.118, 3.132, 4.971], [4.389, 0.772, 13.072], [8.977, 0.403, 4.525], [11.723, 7.23, 1.564], [5.591, 6.127, 8.153], [13.741, 0.045, 7.343], [11.524, 1.868, 4.652], [2.697, 3.358, 7.505], [13.797, 10.486, 2.322], [11.631, 6.179, 12.703], [2.047, 11.138, 7.677], [8.142, 7.879, 4.115], [8.746, 13.818, 0.116], [0.576, 7.314, 4.196], [3.033, 0.039, 5.536], [8.337, 4.707, 11.04], [4.813, 2.242, 10.722], [11.252, 1.596, 11.154], [11.724, 3.08, 1.081], [6.386, 10.54, 1.021], [10.08, 11.042, 2.564], [0.996, 9.095, 13.346], [6.524, 7.415, 13.352], [4.608, 9.652, 10.465], [8.944, 12.375, 10.398], [8.11, 9.669, 7.669], [4.576, 4.18, 0.34], [13.26, 5.066, 6.375], [3.662, 5.971, 11.681], [5.521, 7.228, 3.043], [3.115, 10.714, 4.126], [6.344, 2.021, 0.545], [5.546, 13.208, 8.117], [2.541, 13.948, 1.615], [9.348, 5.04, 6.415]]}}, "structure_relaxed_by_dft": {"cubic_cell_side_angstrom": 14.43, "positions_angstrom": {"Sb": [[3.92, 5.106, 5.535], [1.508, 12.097, 10.766], [10.322, 13.92, 8.259], [13.682, 12.569, 4.281], [10.846, 11.837, 14.253], [0.556, 6.244, 11.659], [4.261, 1.649, 3.634], [14.192, 1.836, 1.614], [0.911, 2.09, 5.77], [10.996, 4.843, 10.297], [11.388, 3.162, 7.234], [8.783, 2.133, 12.241]], "Si": [[8.1, 8.823, 0.195], [7.383, 1.127, 10.23], [11.313, 6.52, 6.672], [6.863, 13.265, 10.249], [1.583, 9.261, 2.725], [13.276, 2.645, 12.202], [7.87, 12.233, 1.786], [12.729, 4.269, 13.775], [6.323, 5.807, 0.82], [1.845, 13.02, 3.791], [3.668, 7.282, 9.919], [12.832, 8.289, 3.517], [9.093, 7.389, 1.87], [4.397, 10.629, 8.295]], "Te": [[12.367, 11.229, 8.234], [11.021, 7.44, 9.049], [5.389, 9.385, 6.322], [13.245, 11.265, 10.873], [2.757, 8.63, 0.59], [5.277, 12.707, 12.144], [1.461, 7.352, 8.875], [9.678, 12.466, 5.889], [12.533, 14.038, 2.166], [9.615, 9.679, 12.84], [0.484, 5.218, 0.094], [0.54, 12.084, 13.623], [14.409, 3.797, 10.265], [7.805, 6.941, 8.786], [8.262, 1.413, 7.886], [8.582, 4.937, 1.382], [2.513, 3.807, 3.324], [14.283, 9.877, 6.735], [1.311, 0.401, 9.97], [6.61, 13.38, 3.615], [0.554, 1.181, 13.374], [11.346, 8.812, 5.486], [6.007, 3.272, 5.41], [5.069, 0.991, 12.777], [9.107, 0.271, 4.417], [11.611, 6.934, 1.825], [5.241, 5.914, 8.459], [13.921, 0.618, 7.823], [11.914, 1.416, 5.123], [2.515, 3.566, 7.523], [13.716, 10.431, 2.319], [11.504, 6.198, 12.723], [1.992, 11.513, 7.749], [7.878, 7.859, 4.044], [8.81, 13.781, 0.031], [0.645, 7.251, 4.04], [2.768, 14.32, 5.805], [8.258, 4.58, 10.908], [5.106, 2.215, 10.28], [11.336, 1.234, 11.308], [11.578, 2.91, 1.1], [6.334, 10.43, 1.0], [10.014, 10.977, 2.402], [0.525, 9.266, 13.498], [6.502, 7.366, 13.295], [4.697, 9.541, 10.541], [9.185, 12.252, 10.276], [7.756, 9.546, 7.649], [4.799, 3.942, 0.099], [13.419, 5.181, 6.546], [3.332, 5.987, 12.062], [5.429, 6.99, 2.938], [3.092, 10.801, 4.038], [6.095, 1.896, 1.433], [5.592, 12.864, 8.089], [2.587, 14.266, 1.772], [9.556, 4.932, 5.875]]}}, "run_times": ["a learned potential's quench at 0.5 K/ps in LAMMPS, 4 melts to a run, 4 runs (400 atoms): 5,783 to 5,879 s each on 4 vCPUs (AMD EPYC).", "a learned potential's quench of 6 small cells in LAMMPS (83 atoms): 315 s on 4 vCPUs (AMD EPYC).", "r²SCAN-D3 relaxation, 6 runs (76 to 83 atoms): 145 to 356 s each on 16 vCPUs (AMD EPYC).", "r²SCAN-D3 single point, 6 runs (76 to 83 atoms): 10 to 16 s each on 16 vCPUs (AMD EPYC).", "HSE06 single point, 6 runs (76 to 83 atoms): 30 to 55 s each on 16 vCPUs (AMD EPYC)."]}